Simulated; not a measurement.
{"subject": "a clean grain boundary", "material": "W (bcc)", "boundary": "Σ21 (541)[-111] symmetric tilt boundary", "method": "Plane-wave PAW DFT in our DFT code, at 0 K, without vibrations or spin–orbit coupling. The cell is a periodic bicrystal of 50 atoms, with two equivalent boundaries about 12 Å apart. r²SCAN relaxed its atoms (to 0.01 eV/Å, from a shaken start in place of the program's test for saddles) and its third vector, with the other two held at r²SCAN's bulk lattice. The boundary's energy is the bicrystal's excess over the perfect crystal, on the same k-points in the plane. The work of separation is the energy to part one boundary into two faces in the same repeat, so it has no plastic work and no larger reconstruction. The faces are as the cut leaves them, and may keep part of the boundary. r²SCAN relaxed the faces on a coarser mesh, and their energy is on the bicrystal's. The values in PBEsol and RPBE are single points on r²SCAN's structures, scaled evenly to each method's own bulk volume. The bicrystal's mesh has 104 k-points, a Gaussian smearing of 0.15 eV is extrapolated to none, and the smooth cutoff's middle is 450 eV in r²SCAN, 450 eV in PBEsol and 450 eV in RPBE. The search for lower electronic states was on for these energies.", "search": "Potentials only proposed the structures. 899 trials, many with annealing, varied the grains' slide and the boundary's number of atoms, in repeats of up to 2 coincidence cells. Most ran on the learned potential NEP89, and the learned potential PET-MAD ranked the best. The first two searches, which were independent, ended on the same energy. r²SCAN relaxed 3 candidates, and this is the lowest that ended soundly, or the simplest within 0.003 J/m² plus 0.7% of it. The cut is the weakest that the potential found among 40 flat and wavy ones, with the two weakest compared in r²SCAN.", "lab_check": "This sort missed its lab check, of clean boundaries in metals. The median of three of our higher-energy boundaries stood for a polycrystal. The energies were measured hot, and ours are at 0 K. Works of separation are unchecked.", "our_tests": "These are of samples from all our crystals. Of 62 boundaries searched again, about three times as long and from other seeds, 4 fell by 3 to 5% in energy and no other by over 1%. In 30, grains 1.7 times as thick changed the energy by 1.3% on average (at most 6.5%), and the excess volume by 0.03 Å (10% of its mean). Relaxing 13 again, with no symmetry and the program's own tolerances and test for saddles, left 12 within 0.5%, while one grain of the other transformed. On six, VASP's r²SCAN was within 3% of our DFT code's in the work of separation, and in the energy within 4%, or 0.003 J/m² for a twin of 0.02.", "geometry": {"relation": "The upper grain is the lower one turned by 180° about the boundary's normal.", "disorientation_deg": 21.8, "lower_grain's_directions": {"x": "[-111]", "y": "[1-23]"}, "r²SCAN_lattice_constants_A": [3.169, 3.169, 3.169], "in_series": ["symmetric tilt about [-111], at 21.8° (the tilt angle, which is 0° on (110))"]}, "boundary_energy_J_m2": {"r²SCAN": 2.556, "PBEsol": 2.461, "RPBE": 2.29}, "work_of_separation_J_m2": {"r²SCAN": 4.93, "PBEsol": 5.11, "RPBE": 4.26}, "agreement": "The methods agree on the sign of the boundary's energy, and span 10% of r²SCAN's value. The methods agree on the sign of the work of separation, and span 17% of r²SCAN's value.", "r²SCAN_form": {"about": "A bond joins atoms within 3.83 Å. An atom is disturbed if its nearest shells, of twelve or more atoms, lie, as a root mean square, over a tenth of the shortest bond from their places in either grain. A hole's radius is the distance from its middle to the nearest nucleus. Counts are for one boundary.", "excess_volume_A3_per_A2": 0.22, "repeat_in_coincidence_cells": 1, "repeat's_area_A2": 32.5, "the_boundary's_plane_is": "a glide plane", "disturbed_atoms_per_nm2": 30.7, "net_bonds_missing_per_nm2": 0.0, "bonds_cut_in_separation_per_nm2": 61.5, "shortest_distances_A": {"bicrystal": {"W–W": 2.49}, "bulk": {"W–W": 2.74}}, "roomiest_hole's_radius_A": {"bicrystal": 2.04, "bulk": 1.77}}, "r²SCAN_sites": {"about": "The 8 most disturbed of the boundary's unlike sites, and then the bulk's.", "columns": ["element", "height_over_the_boundary_A", "in_each_repeat", "bonds", "shortest_bond_A", "mean_bond_A", "voronoi_volume_A3", "bader_charge_e"], "rows": [["W", 1.54, 2, 13, 2.49, 2.9, 15.5, -0.1], ["W", 0.51, 2, 13, 2.49, 2.91, 15.9, -0.08], ["W", 0.7, 2, 15, 2.7, 3.07, 17.6, 0.07], ["W", 1.73, 2, 14, 2.72, 2.96, 16.5, -0.03], ["W", 2.14, 2, 15, 2.72, 3.08, 17.7, 0.06], ["W", 2.84, 2, 14, 2.55, 2.94, 16.0, 0.02], ["W", 3.38, 2, 14, 2.58, 2.92, 15.7, 0.01], ["W", 3.85, 2, 14, 2.69, 2.92, 15.7, 0.01], ["W", "bulk", null, 14, 2.74, 2.93, 15.9, 0.0]]}, "r²SCAN_other_forms": [{"repeat_in_coincidence_cells": 1, "boundary_energy_J_m2": 2.539, "excess_volume_A3_per_A2": 0.29}], "r²SCAN_structure": {"about": "The relaxed bicrystal, in Cartesian Å. One boundary lies at z = 12.44, and the other at about 0.", "cell": [[2.744, 0.0, 0.0], [0.0, 11.857, 0.0], [0.0, 0.0, 24.885]], "atoms": ["W 0.93 2.31 0.51", "W 2.64 4.81 0.70", "W 1.48 7.10 1.54", "W 0.58 9.67 1.73", "W 2.52 0.38 2.14", "W 1.68 3.02 2.84", "W 0.67 5.48 3.38", "W 2.48 8.05 3.85", "W 1.59 10.59 4.18", "W 0.70 1.26 4.68", "W 2.52 3.81 5.29", "W 1.59 6.36 5.81", "W 0.69 8.89 6.22", "W 2.52 11.43 6.63", "W 1.59 2.12 7.15", "W 0.67 4.67 7.77", "W 2.53 7.20 8.26", "W 1.64 9.73 8.60", "W 0.70 0.45 9.06", "W 2.44 2.91 9.61", "W 1.59 5.55 10.30", "W 0.80 8.12 10.71", "W 2.64 10.69 10.90", "W 1.48 1.12 11.74", "W 0.44 3.62 11.94", "W 1.81 9.55 12.95", "W 0.10 7.05 13.15", "W 1.27 4.76 13.98", "W 2.17 2.19 14.17", "W 0.22 11.48 14.58", "W 1.07 8.84 15.28", "W 2.07 6.38 15.82", "W 0.27 3.80 16.29", "W 1.16 1.27 16.62", "W 2.04 10.60 17.12", "W 0.22 8.05 17.74", "W 1.15 5.50 18.25", "W 2.06 2.96 18.66", "W 0.22 0.43 19.08", "W 1.15 9.74 19.59", "W 2.07 7.19 20.21", "W 0.22 4.66 20.71", "W 1.10 2.13 21.04", "W 2.05 11.41 21.50", "W 0.31 8.95 22.05", "W 1.15 6.31 22.75", "W 1.95 3.74 23.16", "W 0.10 1.17 23.35", "W 1.27 10.74 24.18", "W 2.30 8.24 24.38"]}, "run_times": ["search for the boundary's low forms, on the learned potential NEP89 (in LAMMPS) and the learned potential PET-MAD, 2 runs: 474 to 553 s each on 16 vCPUs (AMD EPYC).", "r²SCAN relaxation of the bulk, in our DFT code (1 atoms): 18 s on 16 vCPUs (AMD EPYC).", "r²SCAN relaxation of one form of the boundary, with single points of it and of the perfect crystal, in our DFT code, 3 runs (50 to 52 atoms): 190 to 408 s each on 16 vCPUs (AMD EPYC, Intel Xeon).", "r²SCAN single points of the bicrystal and the perfect crystal, in our DFT code, 2 runs (50 to 52 atoms): 445 to 660 s each on 16 vCPUs (AMD EPYC).", "search for the weakest cut, on the learned potential PET-MAD (50 atoms): 33 s on 16 vCPUs (Intel Xeon).", "r²SCAN relaxation and single point of the cleaved cell, in our DFT code, 2 runs (50 atoms): 1,028 to 1,519 s each on 16 vCPUs (AMD EPYC).", "PBEsol relaxation of the bulk, in our DFT code (1 atoms): 13 s on 16 vCPUs (AMD EPYC).", "PBEsol single points of the bicrystal and the perfect crystal, in our DFT code (50 atoms): 244 s on 16 vCPUs (Intel Xeon).", "PBEsol single point of the cleaved cell, in our DFT code (50 atoms): 420 s on 16 vCPUs (AMD EPYC).", "RPBE relaxation of the bulk, in our DFT code (1 atoms): 14 s on 16 vCPUs (AMD EPYC).", "RPBE single points of the bicrystal and the perfect crystal, in our DFT code (50 atoms): 291 s on 16 vCPUs (AMD EPYC).", "RPBE single point of the cleaved cell, in our DFT code (50 atoms): 515 s on 16 vCPUs (AMD EPYC)."]}